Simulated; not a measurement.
{"material": "amorphous In₅₉Hf₂₄Si₁₇ oxide", "nominal_atomic_percent": {"Hf": 8.87, "In": 21.81, "O": 63.03, "Si": 6.28}, "how_its_cells_were_made": "The learned potential PET-MAD-S 1.6 cooled 6 melts of about 101 atoms (starting temperature 4000 to 4400 K) at 88 to 98 K/ps, with its pressure corrected to DFT's, to 45% of their starting temperature, and then to 300 K in a few ps. VASP, in r²SCAN+rVV10 without spin, then relaxed each glass's atoms and volume at 0 K. Springs kept the hot anions from pairing. So fast a quench leaves more disorder than a real glass has, and the composition may really crystallise or unmix.", "cell": "Number 2 of 5. One cell's values scatter about the glass's.", "atoms_in_the_cell": {"Hf": 9, "In": 22, "O": 65, "Si": 7}, "structure": {"method": "A learned potential's quench, last relaxed in r²SCAN+rVV10 by our DFT code.", "cubic_cell_side_angstrom": 11.037, "positions_angstrom": {"Hf": [[1.87, 7.1, 6.16], [9.02, 4.87, 0.79], [8.2, 5.01, 8.21], [0.28, 4.31, 8.75], [6.07, 2.94, 6.82], [8.89, 8.61, 1.05], [5.31, 6.28, 6.45], [2.6, 4.05, 6.58], [10.53, 10.13, 6.72]], "In": [[10.13, 5.81, 3.71], [6.8, 3.33, 2.92], [1.29, 3.15, 1.76], [1.35, 6.07, 0.77], [11.03, 7.67, 9.05], [3.49, 8.66, 8.75], [4.3, 2.18, 4.03], [3.76, 1.03, 0.94], [3.72, 5.6, 3.25], [2.56, 0.86, 7.04], [1.58, 0.68, 3.9], [1.18, 8.45, 3.29], [5.59, 10.77, 7.0], [7.85, 8.04, 8.33], [9.47, 1.28, 1.07], [1.18, 9.74, 0.33], [6.59, 10.63, 2.58], [8.28, 0.51, 8.75], [5.96, 6.1, 11.01], [4.1, 8.62, 1.19], [6.89, 6.69, 3.15], [6.38, 2.72, 10.43]], "O": [[4.51, 1.68, 7.17], [8.14, 4.97, 2.93], [5.35, 6.49, 4.48], [7.51, 8.83, 3.23], [6.97, 5.0, 6.58], [10.55, 3.91, 4.09], [3.5, 0.17, 4.68], [10.47, 8.48, 10.98], [8.52, 10.53, 1.58], [5.6, 1.4, 2.26], [2.78, 1.88, 2.6], [1.8, 8.42, 9.82], [1.55, 0.44, 8.83], [11.01, 1.63, 2.96], [0.57, 7.03, 4.59], [0.97, 0.08, 5.81], [8.53, 2.11, 2.99], [0.74, 5.89, 9.87], [9.38, 9.64, 5.2], [7.15, 1.11, 7.11], [9.46, 6.71, 8.01], [9.42, 4.7, 9.88], [0.87, 2.77, 7.04], [6.19, 2.6, 4.86], [2.96, 5.59, 5.26], [6.24, 7.88, 7.15], [9.66, 3.7, 7.4], [5.58, 9.8, 5.2], [2.93, 8.57, 4.73], [7.78, 6.87, 1.12], [0.66, 8.53, 7.16], [10.21, 3.31, 1.15], [1.81, 1.65, 0.23], [4.99, 6.76, 1.75], [2.65, 2.56, 5.27], [7.1, 6.24, 9.32], [4.33, 2.48, 10.49], [0.05, 2.61, 9.66], [10.05, 0.97, 7.64], [1.13, 5.48, 7.13], [4.55, 4.36, 6.94], [3.56, 7.13, 7.33], [1.27, 10.26, 2.43], [7.69, 8.85, 10.37], [9.17, 9.67, 8.2], [9.78, 1.88, 5.35], [2.16, 7.81, 1.55], [5.82, 10.12, 0.69], [10.01, 8.51, 2.87], [5.08, 8.24, 10.17], [1.77, 5.08, 2.62], [4.61, 9.61, 2.92], [10.4, 6.1, 1.59], [3.22, 10.24, 0.2], [7.97, 1.41, 10.58], [7.02, 3.37, 8.62], [7.01, 4.16, 0.72], [6.24, 10.45, 9.03], [2.44, 4.26, 0.28], [4.82, 3.94, 2.9], [10.79, 0.25, 10.76], [2.5, 3.75, 8.75], [3.65, 10.11, 7.39], [8.65, 7.06, 4.59], [4.6, 4.99, 9.95]], "Si": [[8.92, 8.59, 4.09], [6.2, 9.48, 10.32], [4.13, 9.7, 4.48], [9.89, 2.47, 3.84], [0.85, 1.27, 10.01], [3.45, 3.89, 10.1], [10.35, 2.34, 6.8]]}}, "density": {"method": "The volume that VASP's r²SCAN+rVV10 gave after the learned potential's quench.", "known_error": "It was 4% from the measured density (root mean square) in 45 oxide glasses and dense films.", "g_per_cm3": 6.63}, "thermal_conductivity": {"method": "Calculated by the harmonic theory of Allen and Feldman, in r²SCAN+rVV10 without spin, by our plane-wave PAW DFT code. That relaxed the cell's atoms again at its volume, to 0.003 eV/Å, and found its force constants by perturbation theory, at 500 eV and Γ. They were interpolated to 4×4×4 wavevectors, with the long-ranged forces of the Born charges. A mode's diffusivity sums its couplings to the others by the heat flux, and we gave that sum's delta function a Gaussian's standard deviation of 1.1 meV, which is four spacings of the lower half of the modes. The modes have Bose–Einstein statistics, and the structure is frozen at every temperature. Anharmonicity, the long free paths of sound waves, any electrons' heat and a film's interfaces are left out.", "known_error": "It usually reads low, and it failed its check on films. For about 55 bulk oxide glasses at room temperature, it gave a median 0.8 of the measured value, and 0.65 to 1.1 for eight in ten. About a quarter of those were measured as diffusivities, which we multiplied by our own heat capacities. For 19 oxide and nitride films the median was 0.8 too, but that range was 0.5 to 1.6, and it predicted the changes between one laboratory's films no better than assuming none. In–Zn and In–Ga–Zn oxides read 0.45 to 0.75, and no oxide of Hf or Zr could be checked. Other temperatures are nearly unchecked, and the cold values can be much lower still, as Si₃N₄'s was at 100 K.", "cautions": ["Some of these results are doubtful; see the notes after them."], "at_300_k_w_per_m_k": 0.692, "along_x_y_and_z_at_300_k_w_per_m_k": [0.713, 0.691, 0.672], "by_temperature_w_per_m_k": {"100 K": 0.405, "150 K": 0.519, "200 K": 0.598, "250 K": 0.653, "300 K": 0.692, "400 K": 0.741, "500 K": 0.767, "600 K": 0.784}, "notes_on_the_results": {"cautions": ["In this cell, the Bragg reflections are near or over our limit for a glass, so there may be some crystalline order."]}}, "dielectric_response": {"method": "Perturbation theory in r²SCAN+rVV10 by our DFT code, on a shifted 2×2×2 mesh, with the ions' part from the harmonic modes at Γ. One soft mode can dominate that part in a cell.", "known_error": "These weren't themselves checked against measurements. In 356 oxide cells both constants were a median 2% above those of a method in VASP, whose static constant erred by about 25% against measured oxides. That one was 1.6 to 1.8 times too high for five of nine films with much La or Zr, and only 0.4 to 0.6 of the four highest measured constants, those of Nb₂O₅, SrTa₂O₆, LaLuO₃ and a bismuth borate.", "electronic_dielectric_constant": 3.89, "static_dielectric_constant": 15.5, "mean_born_charges_e": {"Hf": 4.85, "In": 3.28, "O": -2.14, "Si": 3.34}}, "notes_on_the_results": {"remarks": ["One melt gave no relaxation. The relaxation stalled."]}, "run_times": ["r²SCAN+rVV10 relaxation, perturbation theory with a field and Allen–Feldman sums in our DFT code (103 atoms): 737 s on 16 vCPUs (AMD EPYC)."]}